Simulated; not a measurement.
{"formula": "MgAuZnGa", "space_group": "R3m", "property": "Mössbauer parameters", "of": {"nucleus": "197Au"}, "method": {"name": "r²SCAN", "program": "dft", "known_error": "Those of linear gold(I) were 11 to 38% too small, and those of square-planar gold(III) up to 1.9 mm/s off, most of all where the measured one is near zero."}, "notes": ["Spin–orbit coupling is left out, which can move the gradients at and beside Au. In our tests it moved some heavy elements' by next to nothing, and Bi's in Bi₂Se₃ by over half.", "The line was fitted to shifts from −1.47 to +2.45 mm/s, so one outside that range may be further off."], "values": {"sites": {"Au": {"isomer_shift_mm_per_s": null, "quadrupole_splitting_mm_per_s": 2.13, "Vzz_1e21_V_per_m2": 20.1, "asymmetry": 0.0, "Vzz_axis": "along c (towards a neighbouring Mg)"}}}, "structure": {"cell": {"a": 4.358, "c": 13.229}, "sites": [["Mg", "3a", 0, 0, 0], ["Au", "3a", 0, 0, 0.2006], ["Zn", "3a", 0, 0, 0.7833], ["Ga", "3a", 0, 0, 0.5749]], "relaxed_in": "r²SCAN", "starting_structure": "a calculated one from the Alexandria database"}, "ground_state": {"method": "r²SCAN", "program": "dft", "energy_above_hull_meV_per_atom": 65, "magnetic_order": "none"}, "notes_on_the_results": {"notes": ["The parameters are for atoms at rest. Velocities are for the γ ray of 77.3 keV. The splitting has the sign of eQVzz, for the ground level's tabulated quadrupole moment Q of +547 mb (Stone, IAEA, INDC(NDS)-0833, 2021).", "At Au the isomer shift comes out as +4.18 mm/s.", "By Löwdin's projections in the DFT code, Au's d orbitals hold 9.67 electrons, and dxy + dx²−y² − (dxz + dyz)/2 − dz² is −0.07, with z along the axis of Vzz. These counts move charge from anions to cations, so they compare only between sites with like neighbours, and to about 0.03 electron. A positive imbalance makes Vzz more positive, but uneven p orbitals, which aren't counted, often outweigh it.", "The isomer shift is against a source in Pt, from the density at the nucleus by a straight line that is fitted to the measured shifts of 12 sites. It misses those by nearly a fifth of their range, so the shift isn't given as a value.", "The remaining notes are on the crystal's structure and ground state.", "The crystal's relaxation began in space group Cm with 4 atoms in the primitive cell, and ended within 0.03 Å of the higher symmetry of space group R3m."]}, "run_times": {"this_property": ["r²SCAN single point with electric field gradients (4 atoms, 13,824 k-points): 60 s on 16 vCPUs (Intel Xeon).", "r²SCAN single point with electric field gradients on a coarser k-mesh as a check (4 atoms, 5,776 k-points): 2.3 min on 4 vCPUs (Intel Xeon).", "r²SCAN single point (4 atoms, 2,925 k-points): 24 s on 16 vCPUs (AMD EPYC).", "Together these used 31 vCPU-minutes."]}}